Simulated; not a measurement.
{"formula": "Mg4TiRh5", "space_group": "P4/mmm", "property": "electric field gradients and quadrupole couplings", "method": {"name": "r²SCAN", "program": "dft", "known_error": "In our tests on 74 crystals, 83 quadrupole couplings of various elements lay typically 10% from the measured ones, and within 25% four times in five, though small ones can be far off."}, "notes": ["The gradients are for atoms at rest. Vzz is the tensor's principal value of largest size. A coupling is the size of eQVzz/h, for the isotope's tabulated quadrupole moment Q (Stone, IAEA, INDC(NDS)-0833, 2021). A site's number counts its element's sites in the structure's order."], "caution": "Some of these results are doubtful; see the notes after them.", "structure": {"cell": {"a": 3.088, "c": 15.438}, "sites": [["Mg", "2g", 0, 0, 0.2029], ["Mg", "2g", 0, 0, 0.4002], ["Ti", "1a", 0, 0, 0], ["Rh", "1d", 0.5, 0.5, 0.5], ["Rh", "2h", 0.5, 0.5, 0.0943], ["Rh", "2h", 0.5, 0.5, 0.2991]], "relaxed_in": "r²SCAN", "starting_structure": "a calculated one from the Open Quantum Materials Database"}, "values": {"sites": {"Mg1": {"Vzz_1e21_V_per_m2": 0.04, "asymmetry": 0.0, "isotope": "25Mg", "quadrupole_coupling_size_MHz": 0.213, "highest_NQR_line_MHz": 0.064}, "Mg2": {"Vzz_1e21_V_per_m2": -0.01}, "Ti": {"Vzz_1e21_V_per_m2": 0.86, "asymmetry": 0.0, "Vzz_axis": "along c", "isotope": "49Ti", "quadrupole_coupling_size_MHz": 5.12, "highest_NQR_line_MHz": 1.1}, "Rh1": {"Vzz_1e21_V_per_m2": null}, "Rh2": {"Vzz_1e21_V_per_m2": -3.67, "asymmetry": 0.0}, "Rh3": {"Vzz_1e21_V_per_m2": 1.4, "asymmetry": 0.0}}}, "ground_state": {"method": "r²SCAN", "program": "dft", "energy_above_hull_meV_per_atom": 24, "magnetic_order": "none"}, "notes_on_the_results": {"notes": ["In 10²¹ V/m², Vzz comes out as +0.04 (asymmetry 0.00) at Rh1. That isn't given as a value, since it changes much with the k-points.", "At Mg1, Mg2, Rh2 and Rh3, a coarser mesh of k-points may change the gradient by up to a quarter, or by 0.04 × 10²¹ V/m² where it is small.", "At Mg2 the asymmetry comes out as 0.00, and 25Mg's coupling and highest NQR line as 0.035 and 0.01 MHz. Only Vzz is given as a value, and it shows only that the gradient is near zero, since in a metal so small a one may be mostly the k-mesh's noise."]}, "run_times": {"this_property": ["r²SCAN single point with electric field gradients, 2 runs (10 atoms): 12 s (1,350 k-points) and 20 s (2,704 k-points) on 16 vCPUs (AMD EPYC)."]}}